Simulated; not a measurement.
{"property": "adsorption energy", "adsorbate": "HBr", "adsorbate_name": "hydrogen bromide", "adsorbate_formula": "HBr", "surface": "bare MgO(100)", "series": ["Adsorption of the hydrides of Ge, As, Se and Br on bare MgO(100), changing the element", "Adsorption of the hydrogen halides on bare MgO(100), changing the halogen", "Adsorption of HBr on bare oxides, changing the oxide"], "definition": "The energy of the slab with one adsorbate, less those of the relaxed clean slab and the free adsorbate, so that a negative one means binding. It has no zero-point, thermal or spin–orbit term.", "method": "Plane-wave PAW DFT, with a dipole correction and Gaussian smearing of 0.01 eV, extrapolated to none. r²SCAN+rVV10 relaxed the slabs at a cutoff of 570 eV with the Γ point. rev-vdW-DF2, RPBE-D3, HSE06-D3 and ωB97M-V are self-consistent single points on those structures, at 510 eV (570 for ωB97M-V). D3 is the dftd3 library's, with zero damping for RPBE and Becke–Johnson damping for HSE06. The free adsorbate is in a box, at Γ. The DFT code's cutoffs are the middle of a smooth edge, and its single points have its search for lower electronic states. The slab's runs have no spin, and that with the adsorbate was tested for a magnetic state.", "slab": "The slab was cut from the bulk crystal, with 3 planes, of which the lowest is held. Its back is bare and relaxed. Its cell has 48 Mg and 48 O, and one adsorbate on one side, which is 0.71 per nm².", "search": "The learned potential PET-MAD with D3 proposed poses from 80 starts and 24 further moves, and a second search proposed other sites for a product. DFT took a few steps in 8 trials, and went on to relax 4. The search was for the whole molecule, and didn't look for its reactions, whose products may lie much lower. Starts were put in contact, so a barrier may lie between the gas and a structure here.", "known_errors": "Against 25 measured energies of small molecules on bare MgO, TiO₂ and ZnO, r²SCAN+rVV10 passed our check. It missed them by 0.12 eV on average (20% of their mean), always binding too strongly, and changes between like cases by 0.08 eV (23%). The other methods' errors in the energies were 9% in rev-vdW-DF2, 17% in RPBE-D3, 24% in HSE06-D3 and 19% in ωB97M-V. None of those adsorbates had Br, so this case counts as unchecked. In 76 adsorptions of molecules on silicon and, less often, its oxide and nitride, mostly weak ones, the mean differences from our values corrected to CCSD(T) were 8% (0.05 eV) for r²SCAN+rVV10, 10% for rev-vdW-DF2, 12% for ωB97M-V, 15% for RPBE-D3 and 17% for HSE06-D3. In 70 random cases, two searches that were at least as thorough as this one differed by over 0.05 eV in five (by up to 1.2 eV, or about 50%), and in a sixth only one of them found a minimum with the molecule whole. So a lower structure is missed in a few per cent or more. In 25 cases, 1.3 to 2 times the area moved the energy by 0.02 eV on average (1%), and 0.19 at most. In 27 cases on nine crystalline faces, a slab half as thick again moved it by 0.01 eV on average (1%) and 0.08 at most, but on rutile TiO₂(110) the thickness moved it by up to 0.3 eV (12%).", "adsorption_energy_eV": {"r²SCAN+rVV10": -0.28, "rev-vdW-DF2": -0.22, "RPBE-D3": -0.27, "HSE06-D3": -0.36, "ωB97M-V": -0.25}, "agreement": "The 5 functionals agree on the sign. They span 0.14 eV, or 50% of r²SCAN+rVV10's value.", "lower_product_from_another_start": {"about": "So in r²SCAN+rVV10 the whole adsorbate is at best metastable. The barrier to this wasn't calculated and may be high, and other products may lie lower.", "binding": "It is split into Br (bonded to the surface's Mg) and H (bonded to the surface's O). Within the adsorbate 1 Br–H bond opened.", "energy_from_the_same_zero_eV": {"r²SCAN+rVV10": -1.51, "rev-vdW-DF2": -1.27, "RPBE-D3": -1.46, "HSE06-D3": -1.69, "ωB97M-V": -1.45}}, "in_r²SCAN+rVV10": {"geometry": {"about": "A bond here is a distance within 0.4 Å of the sum of two covalent radii, or 0.3 Å with H.", "binding": "No atom of it is within bonding distance of the surface, and it has no ordinary hydrogen bond.", "pair_that_comes_nearest_to_a_bond_ang": {"adsorbate Br to surface Mg": 3.56}, "height_of_its_lowest_Br_over_the_outermost_Mg_and_O_ang": 2.9, "its_most_changed_bonds_free_and_adsorbed_ang": {"Br–H": [[1.418, 1.433]]}, "largest_move_in_the_slab_but_for_H_ang": {"Mg": 0.01}, "shortest_distance_to_its_periodic_images_ang": 11.87}, "parts_of_the_energy_eV": {"straining_the_slab": 0.0, "straining_the_adsorbate": 0.0, "joining_the_two_in_those_shapes": -0.28}, "rVV10's_term_within_the_whole_eV": -0.12, "bader_charges_e": {"net_on_the_adsorbate's_atoms": -0.05}, "dipole_of_the_free_adsorbate_debye": 0.83, "shift_of_the_vacuum_level_on_adsorption_eV": -0.15, "vibrations": {"about": "Harmonic and unscaled. The slab is fixed. Modes against the surface are rough, and those under 100 cm⁻¹ aren't listed.", "free_per_cm": [2640], "adsorbed_per_cm": [2518, 347, 346], "change_of_zero_point_energy_on_adsorption_eV": 0.04}, "structure": {"about": "In Å, from the slab's nearest atom, with z along the outward normal.", "cell_ang": [[11.866, 0.0, 0.0], [0.0, 11.866, 0.0], [0.0, 0.0, 21.0]], "adsorbate": ["Br -0.07 0.00 2.88", "H -0.13 0.00 4.31"], "nearest_atoms_of_the_slab": ["O 0.00 0.00 0.00", "Mg -1.49 1.49 -0.03", "Mg -1.49 -1.49 -0.03", "Mg 1.49 1.49 -0.04", "Mg 1.49 -1.49 -0.04", "O -2.97 0.00 0.00", "O 0.00 2.97 0.00", "O 0.00 -2.97 0.00", "O 2.96 0.00 0.00", "Mg 0.00 0.00 -2.12"]}}, "orbital_levels_from_the_vacuum_eV": {"about": "A thin slab's edges differ from a thick crystal's, and may be those of either face. An empty level within 1.2 eV of the vacuum is left out.", "r²SCAN+rVV10": {"clean_slab_over_the_whole_zone": {"highest_filled": -5.45, "lowest_empty": -1.36}, "free_adsorbate": {"highest_filled": -7.74}, "with_the_adsorbate_on_the_mesh": {"highest_filled": -5.3, "lowest_empty": -1.24, "shares_of_those_on_the_adsorbate": [0.0, 0.12]}}, "HSE06": {"clean_slab_over_the_whole_zone": {"highest_filled": -6.1, "lowest_empty": -1.22}, "free_adsorbate": {"highest_filled": -8.37}, "with_the_adsorbate_on_the_mesh": {"highest_filled": -5.96, "shares_of_those_on_the_adsorbate": [0.0]}}}, "runs_below": "They are those on the slab with its adsorbate, and any that ran out of memory. The references' had like inputs, and are left out with their warnings. The first steps were stopped after six on purpose, which the DFT code can call a failure.", "run_times": ["search for poses with the learned potential PET-MAD-S 1.6.0 and D3 (98 atoms): 374 s on 16 vCPUs (AMD EPYC).", "r²SCAN+rVV10 first steps from several poses in the DFT code, 3 runs (98 atoms): 126 to 285 s each on 8 vCPUs (AMD EPYC).", "r²SCAN+rVV10 relaxation, 2 runs (98 atoms): 31 to 55 s each on 8 vCPUs (AMD EPYC).", "relaxations with a learned potential, and not DFT (98 atoms): 12 s on one shared H100.", "r²SCAN+rVV10 forces at displaced structures, for vibrations, in the DFT code (98 atoms): 285 s on 8 vCPUs (AMD EPYC).", "r²SCAN+rVV10 single point, 3 runs (98 atoms): 107 to 127 s each on 8 vCPUs (AMD EPYC).", "rev-vdW-DF2 and RPBE single points, 2 runs (98 atoms): 39 to 45 s each on 8 vCPUs (AMD EPYC).", "HSE06 single point, 2 runs (98 atoms): 14 to 18 s each on one H200.", "ωB97M-V single point, 2 runs (98 atoms): 19 s each on one H200."]}